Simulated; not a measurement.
{"formula": "BaGd2CuO5", "space_group": "Pnma", "property": "relaxed structure and ground state", "method": {"name": "r²SCAN", "program": "dft", "in_general": "The crystal is relaxed with density functional theory in a plane-wave PAW code, using r²SCAN, a meta-GGA functional, with spin. DFT starts from a learned potential's guess (PET-MAD or PET-OMat) where that lies near the starting structure, and from the starting structure too where the guess goes far. A few collinear magnetic orders are tried wherever a moment survives, and the relaxation keeps the starting symmetry unless such an order lowers it. All this is at 0 K, for perfectly ordered crystals, without zero-point energy, spin–orbit coupling, a Hubbard U or long-range dispersion forces."}, "values": {"volume_Å3_per_atom": 14.13, "density_g_per_cm3": 7.77, "formation_energy_eV_per_atom": -2.91, "cohesive_energy_eV_per_atom": 6.04, "band_gap_eV": 1.53, "least_direct_gap_eV": 1.66, "magnetic_order": "antiferromagnetic", "net_spin_moment_μB_per_formula_unit": 0.0, "largest_atomic_spin_moment_μB": 6.86}, "structure": {"cell": {"a": 12.281, "b": 5.721, "c": 7.239}, "sites": [["Ba", "4c", 0.0944, 0.25, 0.0683], ["Gd", "4c", 0.212, 0.25, 0.6134], ["Gd", "4c", 0.4258, 0.25, 0.8953], ["Cu", "4c", 0.3393, 0.25, 0.2829], ["O", "4c", 0.401, 0.25, 0.5781], ["O", "8d", 0.0673, 0.5098, 0.6674], ["O", "8d", 0.2279, 0.0072, 0.3513]], "relaxed_in": "r²SCAN", "starting_structure": "a calculated one from the Materials Project", "before_relaxation": {"space_group": "Pnma", "cell": {"a": 12.377, "b": 5.767, "c": 7.337}, "sites": [["Ba", "4c", 0.0938, 0.25, 0.0722], ["Gd", "4c", 0.2124, 0.25, 0.6149], ["Gd", "4c", 0.4259, 0.25, 0.8962], ["Cu", "4c", 0.339, 0.25, 0.2835], ["O", "4c", 0.4001, 0.25, 0.5825], ["O", "8d", 0.0673, 0.5079, 0.6662], ["O", "8d", 0.2276, 0.0059, 0.3545]]}}, "notes_on_the_results": {"notes": ["Relaxed BaGd₂CuO₅: space group Pnma, 36 atoms in the primitive cell, 14.13 Å³ per atom, 7.77 g/cm³", "Neighbours: Ba has 11 O at 2.60 to 3.28 Å. Gd1 has 7 O at 2.33 to 2.38 Å. Gd2 has 7 O at 2.32 to 2.41 Å and 1 Cu at 3.00 Å. Cu has 5 O (2 at 1.98, 2 at 2.01 and 1 at 2.27 Å) and 2 Gd at 2.86 and 3.00 Å [CuO₅ square pyramid]. O1 has 1 Cu at 2.27 Å, 2 Gd at 2.32 and 2.33 Å and 3 Ba (1 at 2.60 and 2 at 2.86 Å). O2 and O3 have 1 Cu at 1.98 to 2.01 Å, 3 Gd at 2.33 to 2.41 Å and 2 Ba at 2.97 to 3.28 Å. The shortest Ba–Cu distance is 3.31 Å, Gd–Gd 3.33 Å, Ba–Gd 3.60 Å and Ba–Ba 3.81 Å.", "Formation energy: −2.910 eV per atom, from bcc Ba (space group Im-3m), ferromagnetic hcp Gd (space group P6_3/mmc), fcc Cu (space group Fm-3m) and O₂ molecules.", "Magnetism: antiferromagnetic, with no net moment. Cu spins are parallel out to 5.72 Å, and opposed in all of the Cu–Cu pairs at 5.80 Å and in all at 6.16 Å. Gd spins are opposed in all of the Gd1–Gd2 pairs at 3.33 Å and in none at 3.51 Å. The moments within atomic spheres, whose radii are about 0.4 of each atom's shortest bond and so grow with it, are Gd1 ±6.86, Gd2 ±6.86, Cu ±0.62, O2 ±0.09, O3 ±0.10 μB.", "This is the lowest state found from 66 collinear starts. On the structure relaxed from parallel spins, rougher runs with fewer k-points give the states these energies in meV per Gd or Cu atom, by the share of pairs that are opposed: this order (none of Cu–Cu at 5.11 Å, all at 5.80 Å and all of Gd1–Gd2 at 3.33 Å), −8.4; none of Cu–Cu at 5.11 Å, all at 5.80 Å and half of Gd1–Gd2 at 3.33 Å, −8.2; none of Cu–Cu at 5.11 Å, all at 5.80 Å and none of Gd1–Gd2 at 3.33 Å, −8.1; all of Cu–Cu at 5.11 Å, none at 5.80 Å and none of Gd1–Gd2 at 3.33 Å, −6.5; Cu opposed to Gd, −3.5; parallel, 0. With the full k-points, and relaxed only where that promised a gain, this state lies 8.4 meV per Gd or Cu atom below parallel spins. Relaxing this order promised next to no gain, so its structure is the one to which the parallel start relaxed. In the rougher runs, another order has nearly this one's energy, and a gap in r²SCAN that is about 0.6 eV narrower. The list leaves out further states, from −7.9 up.", "Band gap (r²SCAN): 1.53 eV, indirect, from the zone-boundary point k = (0.5, 0, 0.5) to the zone-boundary point k = (0.5, 0.5, 0.5). The least direct gap is 1.66 eV, at a point near k = (0.49, 0.35, 0). Here k is in the reciprocal axes of the conventional cell."]}, "run_times": {"this_calculation": ["The learned potential PET-OMat, first guess at the structure, which DFT may not use (36 atoms): 17 s on 4 vCPUs (AMD EPYC).", "r²SCAN single point (36 atoms, 16 k-points, spin-polarised): 53 s on 4 vCPUs (AMD EPYC).", "r²SCAN single point, 74 runs (spin-polarised): from 11 s (36 atoms, 24 k-points, light settings) to 2.4 min (36 atoms, 96 k-points) on 16 vCPUs, summing to 51 min.", "r²SCAN relaxation (36 atoms, 40 k-points, spin-polarised, 5 steps): 63 s on 16 vCPUs (Intel Xeon).", "r²SCAN single point with band energies, 3 runs (36 atoms, 96 k-points, spin-polarised): from 88 s (bands at 31 k-points) to 1.9 min (bands at 76 k-points) on 16 vCPUs (AMD EPYC), summing to 5.1 min.", "Together these used 15 vCPU-hours."]}}